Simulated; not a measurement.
{"formula": "InTaO4", "space_group": "Cmmm", "property": "Seebeck coefficient against doping and temperature", "of": {"carriers": "holes"}, "method": {"name": "Boltzmann equation at a constant relaxation time, on r²SCAN's bands with spin–orbit coupling", "program": "The DFT code and BoltzTraP2 26.3.1", "known_error": "In our only tests with gaps over 1 eV in r²SCAN, on three oxides and TiCoSb, whose gaps reach 2.2 eV, it fell short of all 14 measured coefficients, typically by a third."}, "notes": ["BoltzTraP2 interpolated the bands from 217 k-points that symmetry leaves distinct, and misses further points near the edges by about 1 meV.", "Each mass is that of one parabolic band with as many holes and the same conductivity or Seebeck coefficient.", "The values without an axis are for grains of all orientations side by side.", "While one sign of carrier conducts, the coefficient depends on how the relaxation time changes with energy, and not on its length. The second set of values has scattering in proportion to the density of states, which in doped crystals missed measurements by more, nearly always falling short, and sometimes had the wrong sign.", "Doping only moves the Fermi level in the static crystal's bands, which is crude at 10²¹ per cm³. Phonon drag and polarons are left out, and whether the crystal can be so doped or so heated isn't calculated.", "The remaining notes are on the crystal's structure and ground state.", "In a wide-gap oxide of Ti, V, Nb, Ta, Mo or W, the gap in r²SCAN is typically 0 to 15% below the measured edge of absorption, by our tests."], "caution": "Some of these results are doubtful; see the notes after them.", "values": {"net_doping_per_cm3": [1e+18, 1e+19, 1e+20, 1e+21], "seebeck_coefficient_microvolt_per_K": {"300 K": [581, 384, 196, 64], "600 K": [684, 486, 293, 138], "900 K": [767, 569, 374, 205]}, "seebeck_coefficient_with_scattering_by_density_of_states_microvolt_per_K": {"300 K": [526, 330, 148, 23], "600 K": [615, 417, 224, 59], "900 K": [672, 474, 278, 101]}, "seebeck_coefficient_by_axis_microvolt_per_K": {"a": {"300 K": [584, 386, 198, 70], "600 K": [694, 496, 303, 153], "900 K": [783, 585, 390, 220]}, "b": {"300 K": [578, 381, 193, 58], "600 K": [671, 473, 278, 111], "900 K": [728, 530, 334, 154]}, "c": {"300 K": [581, 384, 196, 62], "600 K": [685, 487, 294, 141], "900 K": [776, 578, 384, 219]}}, "conductivity_over_relaxation_time_1e18_per_ohm_m_s": {"300 K": [0.014, 0.14, 1.3, 12], "600 K": [0.012, 0.12, 1.2, 11], "900 K": [0.011, 0.11, 1.1, 10]}, "conductivity_over_relaxation_time_by_axis_1e18_per_ohm_m_s": {"a": {"300 K": [0.015, 0.15, 1.5, 13], "600 K": [0.014, 0.14, 1.4, 13], "900 K": [0.013, 0.13, 1.3, 13]}, "b": {"300 K": [0.012, 0.12, 1.2, 9.5], "600 K": [0.01, 0.1, 1.0, 8.4], "900 K": [0.0084, 0.084, 0.82, 6.9]}, "c": {"300 K": [0.014, 0.14, 1.4, 12], "600 K": [0.013, 0.13, 1.3, 11], "900 K": [0.012, 0.12, 1.2, 11]}}, "fermi_level_below_the_valence_band_top_eV": {"300 K": [-0.11, -0.05, 0.02, 0.16], "600 K": [-0.28, -0.16, -0.03, 0.14], "900 K": [-0.48, -0.3, -0.12, 0.1]}, "conductivity_mass_in_electron_masses": {"300 K": [2.1, 2.1, 2.1, 2.5], "600 K": [2.3, 2.3, 2.3, 2.6], "900 K": [2.5, 2.5, 2.5, 2.7]}, "seebeck_mass_in_electron_masses": {"300 K": [2.0, 2.0, 2.0, 2.2], "600 K": [2.2, 2.2, 2.2, 2.7], "900 K": [2.8, 2.8, 2.8, 3.3]}, "highest_power_factor_over_relaxation_time_1e10_W_per_m_K2_s": {"300 K": 5.6, "600 K": 21, "900 K": 43}, "doping_at_that_power_factor_per_cm3": {"300 K": 2e+20, "600 K": 1e+21, "900 K": 1e+21}, "seebeck_coefficient_at_that_power_factor_microvolt_per_K": {"300 K": 136, "600 K": 138, "900 K": 205}, "gap_of_these_bands_eV": 3.05}, "structure": {"cell": {"a": 6.754, "b": 6.981, "c": 3.144}, "sites": [["In", "2a", 0, 0, 0], ["Ta", "2c", 0.5, 0, 0.5], ["O", "4h", 0.2104, 0, 0.5], ["O", "4i", 0, 0.3185, 0]], "relaxed_in": "r²SCAN", "starting_structure": "a calculated one from the Alexandria database"}, "ground_state": {"method": "r²SCAN", "program": "dft", "energy_above_hull_meV_per_atom": 52, "magnetic_order": "none"}, "notes_on_the_results": {"notes": ["The bands have a gap of 3.05 eV, against a gap of 3.05 eV without spin–orbit coupling.", "Within 0.3 eV of their top, the valence bands have maxima at Γ (one valley).", "The highest power factor is sought among the dopings of 10¹⁷ to 10²¹ per cm³ that give the coefficient the carriers' own sign, and leave the Fermi level within 0.5 eV of the gap. At 600 and 900 K it is still rising at one of those limits.", "The remaining notes are on the crystal's structure and ground state.", "The crystal lies 52 meV per atom above another structure of this formula, a measured one (COD 4329321) in space group P2/c."]}, "run_times": {"this_property": ["r²SCAN+SOC single point with band energies, 2 runs (6 atoms, 128 k-points): 4 s (bands at 97 k-points) and 5 s (bands at 113 k-points) on 16 vCPUs (AMD EPYC).", "r²SCAN+SOC single point with band energies (6 atoms, 128 k-points, bands at 31 k-points): 21 s on 4 vCPUs (Intel Xeon).", "BoltzTraP2, band interpolation and Boltzmann transport (6 atoms, 6 bands, 217 irreducible k-points): 6 s on 4 vCPUs (Intel Xeon).", "BoltzTraP2, band interpolation and search for valleys (6 atoms, 6 bands, 217 irreducible k-points): 3 s on 4 vCPUs (Intel Xeon).", "Together these used 4.4 vCPU-minutes."]}}